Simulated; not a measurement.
{"material": "amorphous Sn₈₀Zn₂₀ oxide", "family": "amorphous oxide semiconductors", "design": {"base": "Sn", "second": "Zn", "second_percent": 20, "third": null, "third_percent": 0, "fourth": null, "fourth_percent": 0}, "nominal_atomic_percent": {"O": 64.29, "Sn": 28.57, "Zn": 7.14}, "method": "One cell of this glass, which learned potentials quenched from the melt and DFT then relaxed. One cell's values scatter about the glass's. Springs kept the hot anions from pairing. So fast a quench leaves more disorder than a real glass has, and the composition may really crystallise or unmix. VASP then calculated the cells in r²SCAN+rVV10 at one k-point, without spin. A cell counts as relaxed if no force is over 0.15 eV/Å. A learned potential proposes how the ions follow a strain or a field, and directions in which it slides are pinned. That can leave one cell's modulus a fifth too high. The moduli are Voigt's averages, an upper bound. Neighbours are counted within 1.32 times the cation's usual distance to its three nearest anions, and their means are over the cations. The mean bond length averages each kind of bond's median. The formation energy is from the elements' crystals and molecules, whose runs had their own cutoff and k-meshes, with no correction. The electrons' responses are plain r²SCAN's. ε∞ is from our DFT code, by perturbation theory on a 3×3×3 mesh, with the cells as VASP had relaxed them. The ions' part of κ is VASP's, with Born charges from a finite field at one k-point. The spectrum is VASP's, of independent electrons on a 3×3×3 mesh, with the empty bands raised by HSE06's shift. Tauc's line is fitted where α is 30,000 to 200,000 per cm, and no gap is given where it ends well below the cells' lowest transitions. The index is at 633 nm, from our DFT code's ε∞, with that spectrum's dispersion.", "check_against_measurements": {"summary": "Against measurements on dense films and bulk glasses of oxides and oxynitrides, this method's mean error, and its root-mean-square error in a change, were: density 1% low and 5% (45 cases); Young's modulus 18% low and 21% (29 cases); index 1% high and 3% (34 cases); dielectric constant κ 3% low and 37% (76 cases); Tauc gap 13% low and 23% (31 cases, and 1 with no value). Over amorphous materials of all sorts, they were 1% high and 2% for 50 bond lengths, and 1% high and 13% for 53 coordination numbers. No formation energy or thermal conductivity was compared. Those cases had ε∞ from VASP's finite field at one k-point, so the index and κ with our DFT code's ε∞ haven't been compared with measurements.", "properties": {"density": {"bar": "met", "least_change_taken_as_resolved": "12%"}, "Young's modulus": {"bar": "missed, with an error in a change of 21% (23% among films), against a bar of 11% and 64% for predicting no change", "least_change_taken_as_resolved": "26%"}, "refractive index": {"bar": "missed, with an error in a change of 4.1% among films, against a bar of 3.5% and 19% for predicting no change", "least_change_taken_as_resolved": "7%"}, "dielectric constant κ": {"bar": "missed, with an error in a change of 37% (45% among films), against a bar of 15% and 90% for predicting no change", "least_change_taken_as_resolved": "57%"}, "mean bond length": {"bar": "missed, with an error in a change of 2.7% among films, against a bar of 2% and 22% for predicting no change", "least_change_taken_as_resolved": "4%"}, "mean coordination number": {"bar": "missed, with an error in a change of 13% (15% among films), against a bar of 10% and 69% for predicting no change", "least_change_taken_as_resolved": "17%"}}}, "atoms_in_the_cell": {"O": 65, "Sn": 29, "Zn": 7}, "density_g_per_cm3": 6.372, "youngs_modulus_gpa": 126.781, "mean_coordination": 5.444, "mean_bond_length_angstrom": 2.054, "formation_energy_ev_per_atom": -1.722, "static_dielectric_constant": 12.776, "refractive_index": 2.129, "bulk_modulus_gpa": 112.551, "shear_modulus_gpa": 48.306, "electronic_dielectric_constant": 4.288, "hse06_gap_between_levels_at_gamma_ev": 2.266, "failures": [], "structure_from_the_learned_potential": {"cubic_cell_side_angstrom": 10.897, "positions_angstrom": {"O": [[1.231, 5.794, 8.057], [3.649, 9.037, 2.113], [7.066, 5.084, 4.575], [5.924, 8.834, 7.973], [8.365, 0.615, 5.884], [1.81, 3.023, 6.316], [4.259, 2.983, 7.302], [9.406, 3.899, 1.871], [9.344, 4.861, 8.857], [8.89, 3.016, 4.534], [5.519, 5.277, 8.797], [0.617, 4.709, 3.818], [9.057, 0.767, 2.233], [3.105, 4.462, 9.687], [6.874, 7.388, 9.897], [4.43, 3.289, 1.084], [9.142, 6.942, 3.896], [2.392, 0.667, 10.743], [7.441, 1.869, 8.152], [5.678, 6.891, 5.994], [8.272, 9.961, 8.542], [10.542, 7.45, 9.432], [7.297, 0.49, 10.598], [1.726, 7.571, 4.972], [10.452, 10.254, 4.822], [9.872, 2.907, 6.91], [3.653, 7.432, 8.96], [6.621, 8.999, 0.968], [10.508, 5.416, 5.992], [1.761, 9.3, 8.521], [4.925, 0.067, 6.852], [3.589, 5.27, 6.301], [1.843, 10.877, 6.007], [10.538, 8.163, 6.731], [0.312, 1.956, 4.033], [2.554, 5.273, 1.709], [4.889, 0.744, 1.665], [9.639, 2.532, 10.128], [5.757, 10.602, 3.928], [3.317, 1.248, 4.365], [4.685, 6.55, 0.988], [6.76, 4.093, 6.952], [7.74, 9.051, 5.661], [6.217, 1.875, 5.306], [8.127, 6.738, 6.99], [1.25, 10.407, 2.359], [9.573, 8.822, 1.164], [6.523, 7.644, 3.171], [8.612, 6.248, 0.681], [4.669, 3.651, 3.885], [4.854, 2.088, 9.816], [0.664, 7.034, 2.467], [1.623, 7.763, 0.272], [1.484, 2.575, 9.008], [3.887, 6.526, 3.542], [6.793, 2.388, 2.458], [10.537, 0.025, 10.378], [4.712, 9.956, 10.025], [10.431, 0.398, 7.87], [3.002, 0.536, 8.213], [0.045, 5.218, 0.24], [7.06, 3.522, 10.475], [3.445, 8.687, 6.455], [6.554, 5.085, 1.899], [1.49, 2.666, 1.22]], "Sn": [[2.91, 2.658, 10.694], [3.989, 9.547, 8.2], [0.723, 4.289, 1.877], [9.995, 6.384, 7.732], [0.083, 6.647, 4.4], [8.869, 0.85, 9.326], [6.389, 6.865, 7.977], [7.944, 2.628, 6.312], [7.83, 4.012, 3.096], [6.684, 9.465, 9.895], [1.213, 0.398, 9.102], [5.958, 3.287, 8.631], [10.459, 7.193, 0.635], [6.093, 1.957, 0.562], [10.395, 10.569, 1.432], [8.936, 4.345, 10.792], [6.803, 7.023, 1.197], [5.14, 1.644, 3.513], [2.614, 4.237, 7.738], [3.337, 1.366, 6.422], [0.062, 3.452, 5.329], [9.462, 9.888, 6.615], [1.69, 7.41, 9.215], [3.672, 7.028, 5.45], [1.357, 0.295, 4.14], [7.435, 7.083, 4.883], [6.494, 10.657, 5.736], [4.513, 4.876, 2.31], [2.701, 7.319, 1.976]], "Zn": [[3.599, 10.393, 0.742], [1.461, 8.998, 6.398], [5.561, 9.294, 2.584], [10.624, 3.314, 8.64], [4.295, 5.961, 10.115], [5.334, 4.367, 5.609], [9.355, 0.939, 4.054]]}}, "structure_relaxed_by_dft": {"cubic_cell_side_angstrom": 10.879, "positions_angstrom": {"O": [[1.233, 5.789, 8.034], [3.634, 9.036, 2.149], [7.037, 5.071, 4.57], [5.925, 8.833, 7.958], [8.357, 0.62, 5.87], [1.806, 3.026, 6.302], [4.255, 2.98, 7.291], [9.401, 3.88, 1.866], [9.319, 4.85, 8.841], [8.884, 3.024, 4.521], [5.505, 5.269, 8.794], [0.605, 4.704, 3.804], [9.004, 0.749, 2.232], [3.092, 4.455, 9.677], [6.87, 7.372, 9.887], [4.433, 3.3, 1.07], [9.119, 6.887, 3.873], [2.383, 0.651, 10.73], [7.43, 1.855, 8.13], [5.668, 6.903, 5.988], [8.269, 9.933, 8.526], [10.517, 7.434, 9.42], [7.283, 0.494, 10.574], [1.724, 7.542, 4.982], [10.438, 10.21, 4.81], [9.858, 2.897, 6.899], [3.65, 7.417, 8.911], [6.627, 9.003, 0.974], [10.49, 5.408, 5.981], [1.752, 9.287, 8.51], [4.922, 0.084, 6.847], [3.593, 5.27, 6.309], [1.828, 10.871, 6.0], [10.52, 8.145, 6.724], [0.314, 1.948, 4.021], [2.545, 5.263, 1.715], [4.87, 0.752, 1.661], [9.632, 2.525, 10.114], [5.747, 10.593, 3.93], [3.308, 1.245, 4.353], [4.667, 6.569, 0.987], [6.762, 4.101, 6.948], [7.73, 9.039, 5.641], [6.206, 1.892, 5.296], [8.111, 6.737, 6.985], [1.229, 10.371, 2.345], [9.539, 8.792, 1.141], [6.518, 7.629, 3.164], [8.608, 6.231, 0.69], [4.634, 3.642, 3.875], [4.849, 2.071, 9.794], [0.662, 7.066, 2.47], [1.638, 7.736, 0.264], [1.485, 2.564, 8.995], [3.888, 6.518, 3.543], [6.782, 2.397, 2.461], [10.511, 0.021, 10.361], [4.699, 9.92, 10.02], [10.419, 0.399, 7.849], [2.998, 0.534, 8.199], [0.064, 5.195, 0.233], [7.056, 3.51, 10.451], [3.456, 8.706, 6.418], [6.54, 5.082, 1.881], [1.522, 2.633, 1.243]], "Sn": [[2.917, 2.638, 10.671], [3.987, 9.535, 8.186], [0.733, 4.256, 1.872], [9.975, 6.369, 7.719], [0.08, 6.64, 4.391], [8.856, 0.851, 9.304], [6.37, 6.856, 7.965], [7.934, 2.636, 6.295], [7.823, 4.022, 3.086], [6.676, 9.454, 9.882], [1.208, 0.395, 9.087], [5.953, 3.28, 8.617], [10.454, 7.171, 0.632], [6.087, 1.956, 0.565], [10.349, 10.539, 1.43], [8.927, 4.333, 10.773], [6.797, 7.023, 1.188], [5.126, 1.65, 3.504], [2.609, 4.233, 7.73], [3.325, 1.37, 6.411], [0.058, 3.447, 5.316], [9.447, 9.868, 6.608], [1.685, 7.402, 9.189], [3.67, 7.021, 5.45], [1.355, 0.284, 4.126], [7.422, 7.069, 4.878], [6.489, 10.648, 5.734], [4.505, 4.879, 2.308], [2.701, 7.314, 1.979]], "Zn": [[3.586, 10.364, 0.756], [1.459, 8.992, 6.384], [5.556, 9.276, 2.595], [10.618, 3.314, 8.621], [4.273, 5.957, 10.107], [5.312, 4.333, 5.604], [9.326, 0.932, 4.049]]}}, "run_times": ["melt and quench on the learned potential PET-MAD-S 1.6, 6 runs (98 to 101 atoms): 2,398 to 4,044 s each on 16 vCPUs (AMD EPYC, Intel Xeon).", "r²SCAN response to a field in our DFT code, 4 runs (98 to 101 atoms): 26 to 33 s each on one H100."]}